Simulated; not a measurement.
{"formula": "Sb(SeO3)F", "space_group": "P2_1/m", "property": "Seebeck coefficient against doping and temperature", "of": {"carriers": "electrons"}, "method": {"name": "Boltzmann equation at a constant relaxation time, on r²SCAN's bands with spin–orbit coupling and without rVV10", "program": "The DFT code and BoltzTraP2 26.3.1", "known_error": "In our only tests with gaps over 1 eV in r²SCAN, on three oxides and TiCoSb, whose gaps reach 2.2 eV, it fell short of all 14 measured coefficients, typically by a third."}, "notes": ["BoltzTraP2 interpolated the bands from 679 k-points that symmetry leaves distinct, and misses further points near the edges by about 1 meV.", "Each mass is that of one parabolic band with as many electrons and the same conductivity or Seebeck coefficient.", "The values without an axis are for grains of all orientations side by side. In so low a symmetry the axes are the conductivity's principal ones, which are found anew at each doping and temperature.", "While one sign of carrier conducts, the coefficient depends on how the relaxation time changes with energy, and not on its length. The second set of values has scattering in proportion to the density of states, which in doped crystals missed measurements by more, nearly always falling short, and sometimes had the wrong sign.", "Doping only moves the Fermi level in the static crystal's bands, which is crude at 10²¹ per cm³. Phonon drag and polarons are left out, and whether the crystal can be so doped or so heated isn't calculated.", "The remaining notes are on the crystal's structure and ground state.", "The gap in r²SCAN+rVV10 is typically 20 to 30% too narrow, by our tests."], "caution": "Some of these results are doubtful; see the notes after them.", "structure": {"cell": {"a": 4.439, "b": 6.844, "c": 6.535, "beta": 100.81}, "sites": [["Sb", "2e", 0.152, 0.25, 0.3465], ["Se", "2e", 0.8163, 0.25, 0.8412], ["O", "2e", 0.1451, 0.25, 0.0339], ["O", "4f", 0.0944, 0.5665, 0.3112], ["F", "2e", 0.7015, 0.25, 0.2707]], "relaxed_in": "r²SCAN+rVV10", "starting_structure": "a calculated one, made by putting other elements into a structure from the Materials Project or the Crystallography Open Database and relaxing it with the learned potential PET-OMat"}, "values": {"net_doping_per_cm3": [1e+18, 1e+19, 1e+20, 1e+21], "seebeck_coefficient_microvolt_per_K": {"300 K": [-660, -462, -268, -100], "600 K": [-740, -542, -344, -154], "900 K": [-780, -581, -383, -188]}, "seebeck_coefficient_with_scattering_by_density_of_states_microvolt_per_K": {"300 K": [-598, -400, -212, -77], "600 K": [-697, -499, -303, -124], "900 K": [-744, -545, -348, -157]}, "seebeck_coefficient_by_axis_microvolt_per_K": {"best conducting": {"300 K": [-665, -467, -273, -102], "600 K": [-742, -544, -346, -154], "900 K": [-779, -581, -382, -186]}, "second": {"300 K": [-651, -453, -260, -98], "600 K": [-735, -536, -339, -150], "900 K": [-775, -577, -379, -185]}, "third": {"300 K": [-673, -475, -280, -103], "600 K": [-751, -552, -355, -164], "900 K": [-797, -599, -401, -208]}}, "conductivity_over_relaxation_time_1e18_per_ohm_m_s": {"300 K": [0.024, 0.24, 2.4, 21], "600 K": [0.02, 0.2, 2.0, 18], "900 K": [0.017, 0.17, 1.7, 16]}, "conductivity_over_relaxation_time_by_axis_1e18_per_ohm_m_s": {"best conducting": {"300 K": [0.035, 0.35, 3.4, 31], "600 K": [0.03, 0.3, 3.0, 28], "900 K": [0.026, 0.26, 2.6, 24]}, "second": {"300 K": [0.03, 0.3, 2.9, 24], "600 K": [0.024, 0.24, 2.4, 21], "900 K": [0.02, 0.2, 2.0, 18]}, "third": {"300 K": [0.0073, 0.073, 0.73, 6.9], "600 K": [0.0067, 0.067, 0.66, 6.3], "900 K": [0.0061, 0.061, 0.6, 5.8]}}, "fermi_level_above_the_conduction_band_bottom_eV": {"300 K": [-0.13, -0.07, -0.01, 0.08], "600 K": [-0.33, -0.21, -0.08, 0.06], "900 K": [-0.54, -0.36, -0.18, 0.02]}, "conductivity_mass_in_electron_masses": {"300 K": [1.2, 1.2, 1.2, 1.4], "600 K": [1.4, 1.4, 1.4, 1.5], "900 K": [1.6, 1.6, 1.6, 1.8]}, "seebeck_mass_in_electron_masses": {"300 K": [3.6, 3.6, 3.7, 3.6], "600 K": [3.4, 3.4, 3.4, 3.2], "900 K": [3.1, 3.1, 3.0, 2.9]}, "highest_power_factor_over_relaxation_time_1e10_W_per_m_K2_s": {"300 K": 23, "600 K": 44, "900 K": 56}, "doping_at_that_power_factor_per_cm3": {"300 K": 5e+20, "600 K": 8e+20, "900 K": 1e+21}, "seebeck_coefficient_at_that_power_factor_microvolt_per_K": {"300 K": -151, "600 K": -175, "900 K": -188}, "gap_of_these_bands_eV": 3.95}, "ground_state": {"method": "r²SCAN+rVV10", "program": "dft", "energy_above_hull_meV_per_atom": 45, "magnetic_order": "none"}, "notes_on_the_results": {"notes": ["The bands have a gap of 3.95 eV, against a gap of 3.99 eV without spin–orbit coupling.", "Within 0.3 eV of their bottom, the conduction bands have minima at a point near k = (0, 0.35, 0.5) (2 valleys), at a point near k = (0.49, 0.33, −0.5) (2 valleys), at Γ (one valley, 0.08 eV higher) and at the zone-boundary point k = (0.5, 0, −0.5) (one valley, 0.27 eV higher). Here k is in the reciprocal axes of the conventional cell. Valleys with a barrier of under 15 meV between them count as one.", "The highest power factor is sought among the dopings of 10¹⁷ to 10²¹ per cm³ that give the coefficient the carriers' own sign, and leave the Fermi level within 0.5 eV of the gap. At 900 K it is still rising at one of those limits."]}, "run_times": {"this_property": ["r²SCAN single point, 2 runs (12 atoms): 8 s (48 k-points) and 15 s (216 k-points) on 4 vCPUs (AMD EPYC).", "r²SCAN single point with band energies (12 atoms, 48 k-points, bands at 125 k-points): 10 s on 16 vCPUs (AMD EPYC).", "r²SCAN single point with band energies, 2 runs (12 atoms, 48 k-points): 8 s (bands at 15 k-points) and 11 s (bands at 48 k-points) on 4 vCPUs (AMD EPYC).", "r²SCAN+SOC single point with band energies, 4 runs (12 atoms, 48 k-points): from 20 s (bands at 70 k-points) to 73 s (bands at 295 k-points) on 16 vCPUs (Intel Xeon), summing to 3.0 min.", "BoltzTraP2, band interpolation and Boltzmann transport (12 atoms, 10 bands, 679 irreducible k-points): 42 s on 4 vCPUs (AMD EPYC).", "BoltzTraP2, band interpolation and search for valleys (12 atoms, 10 bands, 679 irreducible k-points): 34 s on 4 vCPUs (AMD EPYC).", "Together these used 58 vCPU-minutes."]}}